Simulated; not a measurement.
{"formula": "Ba2Ti2O5", "space_group": "P4/mmm", "property": "altermagnetism and spin splitting", "method": {"name": "r²SCAN+U (U = 1.4 eV on Ti)", "program": "dft", "known_error": "Its classing of a given order agreed with a second analysis for all 137 antiferromagnets in our tests, so it is as sure as the calculated order and structure."}, "notes": ["These values belong to the calculated collinear order, which may well not be the real one, and another order would have others.", "The remaining notes are on the crystal's structure and ground state.", "r²SCAN+U can choose the wrong magnetic order, or give one to a crystal that really has none.", "A U can give moments to a compound with one d electron that really has none, as it does the metal SrVO₃, and VO₂, whose ions really pair."], "caution": "The crystal's structure or ground state is in some doubt; see the notes after the results.", "structure": {"cell": {"a": 3.981, "c": 8.2}, "sites": [["Ba", "1a", 0, 0, 0], ["Ba", "1b", 0, 0, 0.5], ["Ti", "2h", 0.5, 0.5, 0.2396], ["O", "1c", 0.5, 0.5, 0], ["O", "4i", 0, 0.5, 0.2575]], "relaxed_in": "r²SCAN+U (U = 1.4 eV on Ti)", "starting_structure": "a calculated one from the Open Quantum Materials Database"}, "values": {"is_altermagnet": false, "largest_spin_moment_within_a_sphere_μB": 0.38}, "ground_state": {"method": "r²SCAN+U", "program": "dft", "energy_above_hull_meV_per_atom": 60, "magnetic_order": "antiferromagnetic"}, "notes_on_the_results": {"notes": ["In the calculated order, spins are parallel out to 3.98 Å, and opposed in all of the Ti–Ti pairs at 4.27 Å and in none at 5.59 Å. The real crystal's pattern can be another.", "It isn't an altermagnet, since a translation takes one spin's atoms to the other's, which makes the two spins' bands the same at every k-point. None of the orders that were searched is one.", "The remaining notes are on the crystal's structure and ground state.", "Another structure of this formula, one from the Materials Project in space group Imma, lies 12 meV per atom below the crystal.", "The lowest calculated mixture of competing phases rests on the fitted energy of Ti, with which that metal's compounds are usually off by 0.1 eV for each of its atoms, and seldom by over 0.3. Alloys and other metal-rich compounds of Ti are left out in r²SCAN+U, and one of them might lower the mixture.", "The crystal comes out as a metal with its U, which suits insulators: a U favours moments, and an order of charges or orbitals that would open a gap can be missed."]}}